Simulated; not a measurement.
{"material": "amorphous Ga₂₈Ge₂₈Se₄₄", "nominal_atomic_percent": {"Ga": 28.0, "Ge": 28.0, "Se": 44.0}, "how_its_cells_were_made": "A learned potential (a NEP) cooled 6 melts of about 100 atoms (starting temperature 1200 K) at 0.7 K/ps, under 0.3 GPa, and another, PET-MAD, annealed them. VASP, in r²SCAN+rVV10 without spin, then relaxed each glass's atoms and volume at 0 K. The melts were cooled under a load, which was chosen to bring six trial glasses near their measured densities. So fast a quench leaves more disorder than a real glass has, and the composition may really crystallise or unmix.", "cell": "Number 6 of 6. One cell's values scatter about the glass's.", "atoms_in_the_cell": {"Ga": 28, "Ge": 28, "Se": 44}, "structure": {"method": "A learned potential's quench, last relaxed in r²SCAN+rVV10 by our DFT code.", "cubic_cell_side_angstrom": 13.633, "positions_angstrom": {"Ga": [[7.58, 8.55, 9.77], [4.06, 5.94, 4.23], [0.74, 4.56, 6.93], [4.91, 11.04, 8.85], [1.29, 12.22, 4.3], [7.53, 12.59, 6.38], [7.75, 4.32, 3.79], [2.05, 11.94, 9.56], [5.39, 2.45, 3.76], [8.72, 5.0, 10.17], [13.57, 9.37, 5.57], [10.94, 8.06, 2.89], [5.18, 6.49, 12.58], [4.26, 12.32, 1.86], [9.97, 0.11, 0.79], [1.97, 2.31, 13.15], [0.7, 6.01, 10.8], [11.57, 12.69, 9.33], [6.68, 4.2, 7.37], [13.01, 12.93, 12.46], [5.6, 10.23, 12.69], [2.85, 9.16, 2.78], [8.54, 12.22, 4.06], [13.6, 0.95, 7.11], [1.76, 2.35, 4.1], [7.03, 1.08, 1.64], [8.59, 10.73, 2.04], [1.7, 9.53, 12.67]], "Ge": [[12.69, 6.3, 7.42], [6.04, 6.47, 6.63], [12.74, 1.66, 1.87], [9.63, 1.91, 7.64], [3.8, 4.76, 11.31], [1.57, 1.62, 1.85], [3.11, 4.78, 7.65], [6.84, 0.2, 12.93], [7.57, 0.59, 8.32], [10.71, 12.49, 5.32], [10.18, 4.59, 4.05], [6.06, 2.5, 9.03], [10.59, 6.34, 11.22], [12.05, 2.9, 13.5], [3.74, 2.38, 10.11], [11.82, 7.49, 13.11], [12.62, 5.26, 0.64], [6.78, 9.33, 0.98], [9.35, 7.9, 6.44], [10.94, 9.12, 7.86], [11.69, 2.56, 4.03], [8.65, 0.56, 10.71], [7.19, 8.48, 7.4], [9.1, 4.35, 7.81], [11.41, 1.13, 6.03], [10.47, 5.71, 6.35], [0.48, 7.17, 1.7], [13.38, 8.71, 7.98]], "Se": [[0.58, 2.72, 8.5], [12.22, 12.96, 1.21], [4.74, 12.46, 13.16], [5.44, 0.06, 3.45], [2.71, 6.37, 9.58], [0.99, 9.74, 1.35], [1.69, 4.8, 12.72], [9.11, 0.83, 2.96], [1.96, 0.47, 5.65], [6.42, 3.52, 1.86], [10.09, 11.55, 7.63], [3.67, 3.62, 4.88], [12.27, 5.28, 9.74], [10.01, 8.63, 10.15], [9.81, 2.16, 13.21], [4.25, 2.08, 12.6], [6.74, 10.7, 10.54], [10.43, 5.8, 1.94], [0.07, 3.98, 4.56], [10.65, 9.7, 1.23], [5.03, 10.14, 2.7], [9.33, 8.97, 4.36], [1.85, 12.78, 1.95], [6.76, 6.97, 0.73], [3.65, 7.0, 6.36], [0.04, 12.35, 8.18], [7.59, 2.95, 10.95], [6.06, 10.52, 6.68], [13.06, 7.5, 3.97], [0.01, 8.23, 11.49], [8.56, 12.06, 13.5], [3.87, 8.66, 12.09], [6.64, 6.42, 10.38], [3.01, 6.79, 2.25], [2.31, 10.09, 4.99], [10.93, 1.37, 9.66], [2.87, 9.83, 8.87], [6.46, 6.45, 4.16], [1.59, 11.91, 12.01], [7.12, 2.63, 5.44], [11.39, 11.61, 11.39], [12.66, 11.34, 4.32], [3.98, 13.28, 9.05], [13.58, 1.62, 11.88]]}}, "density": {"method": "The volume that VASP's r²SCAN+rVV10 gave after the learned potential's quench.", "known_error": "It was about 4% under the measured density in 32 chalcogenide glasses and films.", "g_per_cm3": 4.89}, "thermal_conductivity": {"method": "Calculated by the harmonic theory of Allen and Feldman, in r²SCAN+rVV10 without spin, by our plane-wave PAW DFT code. That relaxed the cell's atoms again at its volume, to 0.003 eV/Å, and found its force constants by perturbation theory, at 420 eV and Γ. They were interpolated to 4×4×4 wavevectors, with the long-ranged forces of the Born charges. A mode's diffusivity sums its couplings to the others by the heat flux, and we gave that sum's delta function a Gaussian's standard deviation of 0.51 meV, which is four spacings of the lower half of the modes. The modes have Bose–Einstein statistics, and the structure is frozen at every temperature. Anharmonicity, the long free paths of sound waves, any electrons' heat and a film's interfaces are left out.", "known_error": "It usually reads low, and it failed its check on changes. For about 35 chalcogenide glasses and films at room temperature, it gave a median of about 0.75 of the measured value, and 0.6 to 1.15 for eight in ten. Most bulk selenides read about 0.7, as did Ge₂Sb₂Te₅, the best-measured film, while one laboratory's films and two Te-rich glasses mostly read high. It followed the changes among bulk Ge–Ga–Se glasses, but among like tellurides it did worse than assuming none. Other temperatures are unchecked, and many such glasses soften or crystallise below 600 K.", "at_300_k_w_per_m_k": 0.264, "along_x_y_and_z_at_300_k_w_per_m_k": [0.266, 0.281, 0.245], "by_temperature_w_per_m_k": {"100 K": 0.224, "150 K": 0.246, "200 K": 0.256, "250 K": 0.261, "300 K": 0.264, "400 K": 0.267, "500 K": 0.268, "600 K": 0.269}}, "dielectric_response": {"method": "Perturbation theory in r²SCAN+rVV10 by our DFT code, on one shifted k-point, with the ions' part from the harmonic modes at Γ. One soft mode can dominate that part in a cell.", "known_error": "These weren't checked against measurements, and defect levels in a quenched cell's gap can inflate them. In 99 chalcogenide cells the electronic constant was a median 6% above that of a method in VASP, and the static one 9%. In this cell, the program warned that the k-points may be too few for this response.", "electronic_dielectric_constant": 12.4, "static_dielectric_constant": 20.5, "mean_born_charges_e": {"Ga": 2.39, "Ge": 0.97, "Se": -2.14}}, "run_times": ["r²SCAN+rVV10 relaxation, perturbation theory with a field and Allen–Feldman sums in our DFT code (100 atoms): 2,870 s on 16 vCPUs (AMD EPYC)."]}